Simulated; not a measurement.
{"formula": "Rb2MnSe2", "space_group": "Ibam", "property": "magnetic ground state among collinear orders", "method": {"name": "r²SCAN+rVV10", "program": "dft", "known_error": "On insulators without a U in our tests, it told rightly whether a magnet has a net moment or is an antiferromagnet in 124 of 135, missed measured ordered moments by 0.4 μB on average, and gave an order to 9 of 22 that really have none. Its competing phases and elements may have used one too. Put on one zero, their energies agreed within 0.13 meV per atom in nine of ten, but about one magnetic run in fifty ended in another state."}, "notes": ["The moments are spins alone, and a site's is that within a sphere whose radius is about 0.4 of its atom's shortest bond.", "Without a U, the gap in r²SCAN+rVV10 of a compound with moments on an open d shell can be several times too narrow."], "caution": "Some of these results are doubtful; see the notes after them.", "structure": {"cell": {"a": 7.274, "b": 13.673, "c": 6.466}, "sites": [["Rb", "8j", 0.1624, 0.3532, 0], ["Mn", "4a", 0, 0, 0.25], ["Se", "8j", 0.1888, 0.1023, 0]], "relaxed_in": "r²SCAN+rVV10", "starting_structure": "a measured one from the Crystallography Open Database"}, "values": {"magnetic_order": "antiferromagnetic", "kind_of_order_is_decided_in_this_method": true, "net_moment_μB_per_formula_unit": 0.0, "site_moments_μB": {"Mn": [4.19, -4.19]}, "list_of_orders": [{"order": "spins opposed in all of the Mn–Mn pairs at 3.30 Å, all at 7.23 Å and half at 7.74 Å", "energy_meV_per_magnetic_atom": -134}, {"order": "the ground state's order (spins opposed in all of the Mn–Mn pairs at 3.30 Å, none at 7.23 Å and all at 7.74 Å)", "energy_meV_per_magnetic_atom": -134}, {"order": "spins opposed in all of the Mn–Mn pairs at 3.30 Å, none at 7.23 Å and none at 7.74 Å", "energy_meV_per_magnetic_atom": -134}, {"order": "spins opposed in half of the Mn–Mn pairs at 3.30 Å, none at 7.23 Å and half at 7.74 Å", "energy_meV_per_magnetic_atom": -68}, {"order": "parallel spins", "energy_meV_per_magnetic_atom": 0}]}, "ground_state": {"method": "r²SCAN+rVV10", "program": "dft", "energy_above_hull_meV_per_atom": 0}, "notes_on_the_results": {"notes": ["By their coarse meshes of k-points, the list's energies can be several meV off.", "Spins are opposed in all of the Mn–Mn pairs at 3.23 Å. The spins form alternating (011) layers, 2.9 Å apart.", "This is the lowest state found from eight collinear starts. The list's distances and energies, per Mn, are from rougher runs with fewer k-points, on the structure relaxed from parallel spins. With the two compared states relaxed and with the full k-points, this state lies 145 meV per Mn below parallel spins. The order that is lowest in the list has no final run to set against this one, so the pattern of the opposed spins is in doubt. The list leaves out further states, from −68 up."]}}